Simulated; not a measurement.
{"formula": "Au2SnTe3", "space_group": "Imm2", "property": "Mössbauer parameters", "of": {"nucleus": "119Sn"}, "method": {"name": "r²SCAN+rVV10", "program": "dft", "known_error": "In our tests its isomer shifts missed 27 measured ones by 0.12 mm/s on average, and its splittings were typically a quarter off, and too large for tin(II)."}, "notes": ["The parameters are for atoms at rest. Velocities are for the γ ray of 23.87 keV. The splitting has the sign of eQVzz, for the excited level's tabulated quadrupole moment Q of −132 mb (Stone, IAEA, INDC(NDS)-0833, 2021).", "The isomer shift is against CaSnO₃ or SnO₂, from the density at the nucleus by a straight line that is fitted to the measured shifts of 27 sites. How well it ranks similar crystals hasn't been tested.", "Spin–orbit coupling is left out, which can move the gradients at and beside Au, Sn and Te. In our tests it moved some heavy elements' by next to nothing, and Bi's in Bi₂Se₃ by over half."], "values": {"sites": {"Sn": {"isomer_shift_mm_per_s": 2.31, "quadrupole_splitting_mm_per_s": 0.67, "Vzz_1e21_V_per_m2": -7.34, "asymmetry": 0.79, "Vzz_axis": "along b"}}}, "structure": {"cell": {"a": 4.593, "b": 13.388, "c": 6.247}, "sites": [["Au", "4d", 0, 0.3335, 0], ["Sn", "2a", 0, 0, 0.0354], ["Te", "2b", 0, 0.5, 0.257], ["Te", "4d", 0, 0.1751, 0.2783]], "relaxed_in": "r²SCAN+rVV10", "starting_structure": "a guess, made by putting other elements into a structure that a learned potential had relaxed, and scaling its cell"}, "ground_state": {"method": "r²SCAN+rVV10", "program": "dft", "energy_above_hull_meV_per_atom": 109, "magnetic_order": "none"}, "notes_on_the_results": {"notes": ["By Löwdin's projections, Sn's valence shell holds 1.51 s and 2.21 p electrons, of which the p orbital along the axis of Vzz holds 0.76 electrons, and the two across it 0.73 each on average. These counts move charge from anions to cations, so they compare only between sites with like neighbours, and to about 0.03 electron. In our tests an imbalance of under 0.2 electron followed the gradient poorly. In a few test crystals an s electron was worth about +3.6 mm/s of shift, and a p electron −0.4."]}, "run_times": {"this_property": ["r²SCAN+rVV10 single point with electric field gradients, 2 runs (6 atoms): 21 s (1,024 k-points) and 28 s (1,944 k-points) on 16 vCPUs (AMD EPYC).", "r²SCAN+rVV10 single point (6 atoms, 480 k-points): 76 s on 4 vCPUs (AMD EPYC).", "Together these used 18 vCPU-minutes."]}}